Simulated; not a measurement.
{"formula": "In3AlAs4", "space_group": "P-43m", "property": "a dopant's or impurity's charge states, levels and formation energy", "of": {"defect": "N on As's site"}, "series": ["Guests on As's site in In3AlAs4 (P-43m)", "N on As's site in different crystals"], "results": {"r²SCAN+rVV10": {"method": {"name": "r²SCAN+rVV10 supercell at one k-point, searched from several starting structures in PBEsol, corrected for its size, and set against HSE06's band edges, with the energies of the states that are stable or nearly so from a larger supercell of 96 atoms at four k-points", "program": "VASP 6.6.1 for the supercells and the alignment of the band edges, and our DFT code for the host's permittivities, gap in HSE06 and competing phases, with our own scripts for the search, the relaxations and the size correction", "known_error": "As it's run here, against 16 measured levels of s and p elements on a site (12 in Si or Ge), this method was 0.09 eV off on average, or 7% of the gap (34% at worst), where guessing mid-gap is 31% off. That passed our mark. It gave no value for 2 more. The tests of the method as it's run here weren't blind: the calculation, and our rules for which values count, were refined after results on those cases had been seen, though nothing was fitted to them. Formation energies were checked only for 8 interstitial 3d metals in Si, and were 0.43 eV (16%) from measured ones on average, and mostly too low.", "formation_energies": "They are VASP's, all raised by 0.13 eV, which is our DFT code's difference from it on single points at a charge of 0, each with its own elements. That is because VASP's PAW files here are lighter."}, "values": {"host_band_gap_in_HSE06_eV": 1.04, "stable_charges": [0], "transition_levels": [], "formation_energy_with_fermi_level_at_valence_band_top_eV": {"0": 3.19, "-1": 5.1}, "formation_energy_with_fermi_level_in_mid_gap_eV": 3.19, "growth_for_these_energies": {"favours_the_defect": "most", "chemical_potentials_from_elements_at_0_K_eV": {"N": -2.13, "As": 0.0}, "in_equilibrium_with": ["the phases into which the crystal would decompose, in its place", "solid AlAs from the Materials Project", "solid AlN from the Materials Project"]}}, "bader_charges": {"method": "Bader's partition of r²SCAN+rVV10's density in our DFT code, on VASP's structures and spins, in units of e. They are usually much smaller than formal charges.", "by_the_cell's_charge": {"0": {"guest": -1.74, "atom_that_it_replaces": -1.15, "nearest_neighbours": [{"element": "In", "count": 3, "mean_charge": 1.01, "in_the_perfect_crystal": 0.84}, {"element": "Al", "count": 1, "mean_charge": 2.17, "in_the_perfect_crystal": 2.08}]}}}, "second_code": {"method": "Our DFT code repeated the stable states in r²SCAN+rVV10 as single points on VASP's structures and spins, with its own PAW files and its own energies of the elements. It then searched each for a lower electronic state, with the spin free and the atoms held. The structures, the band edges, any change in a larger supercell and any hydrogen-like estimate are taken from the first calculation, so those aren't checked.", "formation_energy_from_the_elements_in_mid_gap": {"VASP_eV": 0.93, "dft_eV": 1.06, "difference_as_percent": 13.8}, "search_by_charge": {"0": "It found no state more than 0.05 eV lower."}}}, "HSE06": {"method": {"name": "HSE06 supercell at one k-point, with the atoms relaxed from where r²SCAN+rVV10 left them after a search in PBEsol, and corrected for its size, with r²SCAN+rVV10's changes of energy in a larger supercell of 96 atoms at four k-points", "program": "Our DFT code, after the semilocal runs in VASP 6.6.1, with our own scripts for the search, the relaxations and the size correction", "known_error": "As it's run here, against 18 measured levels of s and p elements on a site (13 in Si or Ge), this method was 0.08 eV off on average, or 9% of the gap (36% at worst), and mostly too high, where guessing mid-gap is 32% off. That passed our mark. The tests of the method as it's run here weren't blind: the calculation, and our rules for which values count, were refined after results on those cases had been seen, though nothing was fitted to them."}, "values": {"host_band_gap_eV": 1.04, "stable_charges": [0], "transition_levels": []}}, "DD-RSH-CAM": {"method": {"name": "DD-RSH-CAM supercell at one k-point, with the atoms relaxed from where r²SCAN+rVV10 left them after a search in PBEsol, and corrected for its size, with r²SCAN+rVV10's changes of energy in a larger supercell of 96 atoms at four k-points", "program": "Our DFT code, after the semilocal runs in VASP 6.6.1, with our own scripts for the search, the relaxations and the size correction", "known_error": "As it's run here, against 16 measured levels of s and p elements on a site (13 in Si or Ge), this method was 0.10 eV off on average, or 10% of the gap (42% at worst), and mostly too high, where guessing mid-gap is 31% off. That passed our mark. It gave no value for 2 more. The tests of the method as it's run here weren't blind: the calculation, and our rules for which values count, were refined after results on those cases had been seen, though nothing was fitted to them."}, "values": {"host_band_gap_eV": 1.15, "stable_charges": [0], "transition_levels": []}}}, "agreement": "The functionals r²SCAN+rVV10, HSE06 and DD-RSH-CAM agree that this defect stays neutral, with no donor or acceptor level. These results aren't independent: the hybrids start from r²SCAN+rVV10's structures and spins, or from each other's, and try no other charge, and r²SCAN+rVV10 takes HSE06's band edges.", "formation_energy_from_the_elements_in_mid_gap": {"about": "The guest comes from its element at 0 K, and any atom that it replaces returns to its own, so no compound limits their chemical potentials. The Fermi level is in the middle of HSE06's gap, and each method has its own lowest charge there. The elements have r²SCAN's structures and magnetic orders in each method, but for weak moments and moves worth under 0.05 eV, and any change that r²SCAN found in a larger supercell is added in each. Unless it's noted otherwise, the r²SCAN and rev-vdW-DF2 values are VASP's, shifted by our DFT code's difference from it on single points in r²SCAN. The HSE06 value comes from the same code and supercells as its levels, with no dispersion forces. The rev-vdW-DF2 value comes from single points in VASP on r²SCAN's structures and spins, at each charge within 0.5 eV of the lowest in r²SCAN. HSE06's and rev-vdW-DF2's formation energies haven't been checked against measurements.", "r²SCAN+rVV10": {"program": "VASP, shifted towards our DFT code", "charge": 0, "energy_eV": 1.06}, "HSE06": {"program": "our DFT code", "charge": 0, "energy_eV": 1.41, "by_charge_with_fermi_level_at_valence_band_top_eV": {"0": 1.41}}, "rev-vdW-DF2": {"program": "VASP, shifted towards our DFT code", "charge": 0, "energy_eV": 0.64}, "agreement": {"on_the_sign": "they agree", "spread_eV": 0.77, "spread_as_percent_of_the_mean_size": 74}}, "explaining_quantities": {"about": "These are for the first supercell, and the charges that came out stable, except those whose energy is only an estimate. Each functional relaxes from the last one's structure, and stops once it's predicted to gain under 8 meV more (16 in r²SCAN, after its first step), so distances may be a few hundredths of an Å off its own minimum, or still the last one's. One k-point can split bonds that should be equal, by as much as 6% for a soft centre in a narrow gap, and so a splitting of that size doesn't show a real distortion. A guest's move off its site may be false too. Orbitals are Kohn–Sham ones at the supercell's one k-point, which misses the band edges, and count from that functional's own valence-band top with no correction for the cell's charge, so they aren't transition levels. The nearest atoms needn't all be bonded.", "host_band_edges_on_r²SCAN+rVV10's_structure_with_the_mean_potentials_aligned": {"r²SCAN+rVV10": {"valence_band_top_eV": 0.0, "conduction_band_bottom_eV": 0.74}, "HSE06": {"valence_band_top_eV": -0.17, "conduction_band_bottom_eV": 0.87}}, "host_static_permittivity_in_r²SCAN_principal_values": [13.6, 13.6, 13.6], "r²SCAN+rVV10": {"moments_and_shares": "within VASP's atomic spheres", "nearest_atoms_of_the_replaced_atom_Å": {"Al": [2.48], "In": [2.62, 2.62, 2.63]}, "by_charge": {"0": {"no_atom_moved_in_this_functional": true, "nearest_atoms_Å": {"Al": [1.93], "In": [2.28, 2.28, 2.29]}, "guest_off_its_site_Å": 0.06, "largest_move_of_a_host_atom_Å": 0.49, "the_cell's_moment_μB": 0, "highest_filled_orbital": {"eV": -0.39, "percent_on_the_guest": 0}, "lowest_empty_orbital": {"eV": 1.57, "percent_on_the_guest": 11}}}}, "HSE06": {"moments_and_shares": "Hirshfeld's and Voronoi's, in our DFT code", "nearest_atoms_of_the_replaced_atom_Å": {"Al": [2.48], "In": [2.62, 2.62, 2.63]}, "by_charge": {"0": {"nearest_atoms_Å": {"Al": [1.93], "In": [2.28, 2.28, 2.28]}, "guest_off_its_site_Å": 0.06, "largest_move_of_a_host_atom_Å": 0.49, "the_cell's_moment_μB": 0, "highest_filled_orbital": {"eV": -0.43, "percent_on_the_guest": 0}, "lowest_empty_orbital": {"eV": 1.95, "percent_on_the_guest": 10}}}}, "DD-RSH-CAM": {"moments_and_shares": "Hirshfeld's and Voronoi's, in our DFT code", "nearest_atoms_of_the_replaced_atom_Å": {"Al": [2.48], "In": [2.62, 2.62, 2.63]}, "by_charge": {"0": {"nearest_atoms_Å": {"Al": [1.92], "In": [2.27, 2.27, 2.28]}, "guest_off_its_site_Å": 0.06, "largest_move_of_a_host_atom_Å": 0.5, "the_cell's_moment_μB": 0, "highest_filled_orbital": {"eV": -0.41, "percent_on_the_guest": 0}, "lowest_empty_orbital": {"eV": 1.97, "percent_on_the_guest": 10}}}}}, "structure": {"host": {"relaxed_in": "r²SCAN+rVV10", "relaxed_by": "our DFT code", "cell": {"a": 5.973}, "sites": [["In", "3c", 0, 0.5, 0.5], ["Al", "1a", 0, 0, 0], ["As", "4e", 0.2392, 0.2392, 0.2392]], "starting_structure": "an ordered model of a disordered alloy, made by putting other elements into a structure from the Materials Project or the Crystallography Open Database and relaxing it with the learned potential PET-OMat"}, "defect_in_r²SCAN+rVV10": {"supercell_vectors_Å": [[-5.973, -5.973, 5.973], [-5.973, 5.973, 5.973], [-5.973, 0.0, -11.945]], "the_16_nearest_atoms_from_the_guest_by_charge_Å": {"0": [["Al", -1.12, -1.11, -1.11], ["In", 1.37, -1.22, 1.35], ["In", -1.23, 1.36, 1.36], ["In", 1.37, 1.35, -1.23], ["As", 0.03, -2.71, -2.73], ["As", -2.73, -2.72, 0.03], ["As", -2.73, 0.02, -2.72], ["As", 0.03, 3.06, -2.76], ["As", 0.04, -2.75, 3.08], ["As", -2.77, 3.07, 0.03], ["As", 3.08, -2.76, 0.02], ["As", -2.76, 0.03, 3.1], ["As", 3.09, 0.04, -2.8], ["As", 0.01, 3.05, 3.04], ["As", 3.05, 3.05, 0.01], ["As", 3.06, 0.01, 3.04]]}}}, "notes": {"on all the methods": ["Charges from +2 to −2 were calculated, in a supercell of 48 atoms whose images lie 10.3 Å apart. There, at one mean-value k-point, away from Γ, VASP relaxed 25 defect structures with PBEsol, and then, with r²SCAN+rVV10, the best at each charge that the defect held. A relaxation stops, often at its first step in the second functional, once it is predicted to gain under 4 meV more in the first or 8 meV in the second (16 after its first step), and that gain is counted. One that runs out of steps may have up to 50 meV left. The size correction (after Kumagai and Oba) uses a static permittivity of 13.6. Of the structures in PBEsol, 4 began from random distortions, at a charge of 0. Where PBEsol left other forms near the best there, the lowest few were relaxed in r²SCAN+rVV10 too. That stage found no clearly lower state that is counted.", "An electron that might trap itself beside it wasn't sought.", "Only the nearest neighbours are listed, so longer bonds may be left out.", "Every value leaves out spin–orbit coupling, which in r²SCAN+rVV10 narrows the host's gap by 0.10 eV (14%).", "The host was relaxed with its symmetry kept. On a coarser k-mesh that both codes took, VASP's gap with the supercell's PAW files differs from our DFT code's in HSE06 by −0.013 eV (−1.3%), and in DD-RSH-CAM by −0.074 eV (−6.4%). The conduction-band bottom is set by our DFT code's gap, so depths below it from VASP's cells would change by as much against VASP's own.", "DD-RSH-CAM's share of exact exchange comes from the electronic permittivity in r²SCAN, and wasn't made self-consistent. Fitted to the screening in the random-phase approximation on r²SCAN's bands, its inverse range is 1.17 Å⁻¹.", "The search can still miss a lower structure. In 91 settled defects of a random sample, twelve further random starting structures at each charge that they held lowered the least energy at some Fermi level by over 0.1 eV in 11, in r²SCAN's first supercell. The median of those falls was 0.4 eV (17% of the gap), and the largest 1.9 eV. Counting unstable charges too, 27 of 424 states fell by over 0.1 eV. This record's values include no such further random structures.", "To scale any error here, 0.1 eV is 9.6% of this crystal's gap in HSE06. The tests and other runs of ours that the methods' notes cite mostly used earlier builds of the programs."], "on r²SCAN+rVV10": ["Aligned by the mean electrostatic potential, HSE06's valence-band top lies 0.17 eV below r²SCAN+rVV10's, and its conduction-band bottom 0.12 eV above r²SCAN+rVV10's, whose gap is 0.74 eV with the supercell's settings. Unless it is said below, a deep level stays put while those edges move, so its depth changes by that edge's shift.", "With r²SCAN+rVV10, VASP also relaxed the states that are stable or nearly so in a larger supercell, of 96 atoms whose images lie 14.6 Å apart, and corrected them likewise. That changed their energies by 0.00 eV at 0. In that cell they and the perfect crystal were last relaxed with four k-points in place of one, which by itself changed their energies by up to 0.01 eV. The results include those changes, while the structures are the first cell's. Any other charge takes the change of the nearest one that was repeated. Counting from the valence-band top, the first cell alone gave no level in the gap.", "The defect is neutral at every Fermi level, with no level in the gap.", "At a charge of 0, it has 1 Al at 1.93 Å and 3 In at 2.28 Å, where As had 1 Al at 2.47 Å and 3 In at 2.63 Å.", "These energies put the crystal 8 meV per atom above its competing phases of other formulas, which is within the functional's error, so it is taken as level with them, which narrows the chemical potentials' range or fixes them.", "With the Fermi level at the valence-band top, the formation energy is 5.36 eV at a charge of +2 and 6.82 eV at −2. By these runs those charges are never stable, and in a larger cell the defect may not keep them.", "N₂ is taken as no richer than at 1000 K and 1 bar, and all else is at 0 K.", "At a charge of −1, where it isn't stable, the last carriers may be the band's own, which only so small a cell holds near the defect.", "The chemical potentials rest on energies at 0 K in r²SCAN+rVV10, by our DFT code, of the elements, the host and any competing phases, each relaxed within its symmetry and searched for lower magnetic states in small cells. Those phases were picked from lists of known and predicted crystals by earlier calculations and learned potentials' estimates, so one may have been missed. Unmeasured cells that seem to be only the host with a little of the guest weren't counted.", "The formation energy depends only on the difference between the two chemical potentials, and other pairs may give the same."], "on HSE06": ["Our DFT code then relaxed the perfect cell and four of the defect's structures in HSE06, on the same lattice but without dispersion forces. The perfect cell's atoms hardly moved. The valence-band top and the gap of 1.04 eV are HSE06's by our DFT code for the crystal's own cell, whose atoms were relaxed likewise, but on a k-mesh and with its symmetry kept. That hardly changed the gap.", "At each structure's end our DFT code searched for a lower electronic state, with the net spin free. The atoms were held in that search, so it can miss a state that is lower only once they have moved. For the states that count it found none more than 0.03 eV lower.", "With r²SCAN+rVV10, VASP also relaxed the states that are stable or nearly so in a larger supercell, of 96 atoms whose images lie 14.6 Å apart, and corrected them likewise. That changed their energies by 0.00 eV at 0. In that cell they and the perfect crystal were last relaxed with four k-points in place of one, which by itself changed their energies by up to 0.01 eV. HSE06 wasn't run in that cell, and its energies at those charges are given the same changes. Any other charge takes the change of the nearest one that was repeated.", "The defect is neutral at every Fermi level, with no level found in the gap. No positive state was found to be stable in the gap. No negative state was found to be stable in the gap.", "Counting from the valence-band top, the study from r²SCAN+rVV10's energies, in the same gap, has no level in the gap.", "At a charge of 0, it has 1 Al at 1.93 Å and 3 In at 2.28 Å, where As had 1 Al at 2.47 Å and 3 In at 2.63 Å.", "The defect's own relaxation in HSE06 gained 0.01 eV at +2, 0.00 eV at 0, 0.01 eV at −1 and 0.01 eV at −2."], "on DD-RSH-CAM": ["Our DFT code then relaxed the perfect cell and four of the defect's structures in DD-RSH-CAM, on the same lattice but without dispersion forces. The perfect cell's atoms hardly moved. The valence-band top and the gap of 1.15 eV are DD-RSH-CAM's by our DFT code for the crystal's own cell, whose atoms were relaxed likewise, but on a k-mesh and with its symmetry kept. That hardly changed the gap. DD-RSH-CAM's share of exact exchange falls from 100% at short range to 9% at long range, which is the inverse of the crystal's electronic permittivity, and is half way between at 0.4 Å.", "At each structure's end our DFT code searched for a lower electronic state, with the net spin free. The atoms were held in that search, so it can miss a state that is lower only once they have moved. For the states that count it found none more than 0.03 eV lower.", "With r²SCAN+rVV10, VASP also relaxed the states that are stable or nearly so in a larger supercell, of 96 atoms whose images lie 14.6 Å apart, and corrected them likewise. That changed their energies by 0.00 eV at 0. In that cell they and the perfect crystal were last relaxed with four k-points in place of one, which by itself changed their energies by up to 0.01 eV. DD-RSH-CAM wasn't run in that cell, and its energies at those charges are given the same changes. Any other charge takes the change of the nearest one that was repeated.", "The defect is neutral at every Fermi level, with no level found in the gap. No positive state was found to be stable in the gap. No negative state was found to be stable in the gap.", "Counting from the valence-band top, the study from r²SCAN+rVV10's energies, in HSE06's gap of 1.0 eV, has no level in the gap.", "At a charge of 0, it has 1 Al at 1.92 Å and 3 In at 2.27 Å, where As had 1 Al at 2.47 Å and 3 In at 2.63 Å.", "The defect's own relaxation in DD-RSH-CAM gained 0.01 eV at +2, 0.01 eV at 0, 0.01 eV at −1 and 0.01 eV at −2."]}, "run_times": ["HSE06 single point, with a search for lower states, in our DFT code (48 atoms): 777 s on 8 vCPUs (Intel Xeon).", "HSE06 relaxation, with a search for lower states, in our DFT code, 5 runs (48 atoms): 200 to 2,730 s each on 8 vCPUs (AMD EPYC, Intel Xeon).", "HSE06 band edges of the host in our DFT code, 2 runs (8 atoms): 17 to 35 s each on 16 vCPUs (AMD EPYC, Intel Xeon).", "HSE06 relaxation of the host's own cell in our DFT code (8 atoms): 22 s on 8 vCPUs (Intel Xeon).", "DD-RSH-CAM single point, with a search for lower states, in our DFT code (48 atoms): 572 s on 8 vCPUs (Intel Xeon).", "DD-RSH-CAM relaxation, with a search for lower states, in our DFT code, 5 runs (48 atoms): 270 to 1,611 s each on 8 vCPUs (AMD EPYC, Intel Xeon).", "DD-RSH-CAM band edges of the host in our DFT code, 2 runs (8 atoms): 39 to 48 s each on 16 vCPUs (Intel Xeon).", "DD-RSH-CAM relaxation of the host's own cell in our DFT code (8 atoms): 57 s on 8 vCPUs (Intel Xeon).", "HSE06 single point of a reference in our DFT code, 2 runs (2 atoms): 8 to 65 s each on 8 vCPUs (AMD EPYC).", "r²SCAN+rVV10 single point, with a search for lower states, in our DFT code, 2 runs (48 atoms): 50 to 351 s each on 8 vCPUs (AMD EPYC, Intel Xeon).", "r²SCAN+rVV10 single point of a reference in our DFT code, 2 runs (2 atoms): 3 to 17 s each on 8 vCPUs (AMD EPYC, Intel Xeon)."]}